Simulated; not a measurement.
{"what": "The passage of one P atom through monolayer h-BN with a single B vacancy whose 3 rim atoms are replaced by O.", "series": ["Non-metal atoms through monolayer h-BN with a single B vacancy whose 3 rim atoms are replaced by O (the atom changes)", "P atoms through openings in monolayer h-BN (the opening changes)"], "method": "Plane-wave PAW DFT in VASP 6.6.1, with Gaussian smearing of 0.01 eV, and a correction of the energy for the cell's dipole. Structures, and every value that names no other method, are from r²SCAN+rVV10 on Γ alone, at its own lattice constant. Structures, paths and vibrations are on quicker settings (450 eV, coarser grids and softer datasets), and the values under energies are single points at 500 eV. At each minimum and top the next lower total moment was tried too. So was the next higher, if the free guest and the empty sheet have that much, if moments were opposed, or if the gap for turning a spin was under 1.2 eV. Where a low-lying state had two or more unpaired electrons on separate atoms, one start with those opposed was tried as well. The values of HSE06+D3(BJ), rev-vdW-DF2, RPBE+D3(0) are single points at those structures, from r²SCAN+rVV10's lowest spin state and any of another total within 0.4 eV, and not their own minima or saddles. D3 is added by the library dftd3, with no three-body term. The periodic cell is neutral, with one guest, and the sheet free-standing, with no substrate or field. Spin is collinear, with no spin–orbit coupling. Energies are static, with no zero-point or thermal terms, except where they say so.", "search": "The learned potential PET-MAD-S 1.6 proposed the structures: it dropped the atom on up to ten spots of each face (or of one, where they're alike) and put it at 16 random places in the sheet, all within 2.3 Å of the defect's middle, and relaxed 10 ways through, of which 1 had its minima relaxed in DFT. The minima and tops given here were then relaxed in r²SCAN+rVV10, with every atom free and the cell fixed, by our own optimiser. A hop's images were roughly relaxed across it, each with a spring to its proposed place, and its saddle was then converged with no spring. A saddle's order was tested only in the guest's own vibrations. The atom was also dropped into the widest channel in r²SCAN+rVV10 itself, and straight over the potential's best landing if that lay within the sheet and no other drop had reached it. The path is the lowest over all those hops, which may be joined through copies by symmetry. Hops that looked far lower than the highest weren't climbed. No path was tried on which the atom stays behind in place of one of the sheet's, or carries one away, so a lower route may exist.", "lab_check": "This kind missed its only measured barrier: r²SCAN+rVV10 gives 4.2 eV for H through flat graphene, four times the 1.0 eV that one lab infers for it (Sun et al., arXiv:1912.09220), perhaps of another process. H's binding to graphene is within 3% of a value inferred from its lifetime on graphite, and Si's bond in graphene's vacancy within 4% of its imaged length. Six of seven observed sites or moments are right. The exception is H on h-BN, which is seen on B in a thin film, and here rests unbonded. Nothing is checked for the chalcogenides, or for a barrier at a defect.", "known_errors": "The search can miss a lower path or minimum. Two random cases that were searched again, harder and from another seed, gave the same within 1 meV, which is too few to say how often. The cell's size is still untested for atoms. The other functionals are at the main one's lattice constant, so part of their spread is strain. In graphene and h-BN, RPBE gains about 0.8 eV for each Å by which the sheet's bonds lengthen in all, which can be most of a low barrier, and rev-vdW-DF2 a third of that. ", "definitions": "A minimum counts if the guest has pulled none of the sheet's atoms from its place and lies within 3.1 Å of the defect's axis, or else only where no other was found. A landing is the lowest such one that an atom dropped from that side relaxed into, which can lie within the sheet, or any lower one on the paths at over 0.5 Å from the middle on that side, if the way from there has the same top. A barrier is the path's top over that landing, so it leaves out the energy to get away again afterwards. The binding energy is the free atom's and the empty sheet's, less that of the deepest minimum that counts, which needn't lie on the path. A height is over the sheet's middle plane, as that lies about the atom. ", "empty_sheet": {"cell": "O3B35N33", "lattice_constant_A": 2.498, "faces_are_alike": true, "widest_straight_channel_radius_to_the_nuclei_A": 1.54, "buckling_A": 0.01, "cell_moment_muB": 0, "gap_between_the_cells_levels_at_Γ_eV": {"r²SCAN+rVV10": 5.28, "HSE06+D3(BJ)": 5.75}, "about": "It was relaxed from the lowest form that an earlier search, in our DFT code, had found from starts near the plain cut. One whose atoms have hopped to other sites could be lower.", "largest_move_as_the_opening_relaxed_A": 0.1}, "free_atom_moment_muB": {"r²SCAN+rVV10": 3.0, "HSE06+D3(BJ)": 3.0, "rev-vdW-DF2": 3.0, "RPBE+D3(0)": 3.0}, "outcome": "In r²SCAN+rVV10 the top lies 2.2 eV over the free atom, so a landed atom leaves the sheet more easily than it passes, unless leaving has as high a barrier, which wasn't calculated. In r²SCAN+rVV10 the cell's moment is 3 μB at the upper landing and 1 at the top, so the barrier assumes that the spin changes freely on the way.", "energies": {"barrier_from_above_eV": {"r²SCAN+rVV10": 2.33, "HSE06+D3(BJ)": 2.37, "rev-vdW-DF2": 1.94, "RPBE+D3(0)": 2.09}, "binding_energy_eV": {"r²SCAN+rVV10": 0.15, "HSE06+D3(BJ)": 0.17, "rev-vdW-DF2": 0.17, "RPBE+D3(0)": 0.14}, "top_over_the_free_atom_eV": {"r²SCAN+rVV10": 2.17, "HSE06+D3(BJ)": 2.2, "rev-vdW-DF2": 1.77, "RPBE+D3(0)": 1.95}, "deepest_minimum_over_an_adatom_on_the_perfect_sheet_eV": {"r²SCAN+rVV10": -0.02, "HSE06+D3(BJ)": 0.0, "rev-vdW-DF2": -0.01, "RPBE+D3(0)": 0.0}, "top_over_an_adatom_on_the_perfect_sheet_eV": {"r²SCAN+rVV10": 2.31, "HSE06+D3(BJ)": 2.37, "rev-vdW-DF2": 1.93, "RPBE+D3(0)": 2.09}}, "agreement": {"barrier_from_above": "The 4 functionals span 0.43 eV (18% of r²SCAN+rVV10's value), and agree on the sign.", "binding_energy": "The 4 functionals span 0.030 eV (20% of r²SCAN+rVV10's value), and agree on the sign.", "top_over_the_free_atom": "The 4 functionals span 0.43 eV (20% of r²SCAN+rVV10's value), and agree on the sign."}, "the_guest's_vibrations_per_cm": {"about": "Harmonic, and negative where imaginary. The sheet is held still, so the top's lowest, which is taken as the one along the path, can be real. Those under about 100, or 200 for H, are within the noise.", "at_the_landing_from_above": [27, 44, 56], "at_the_top": [223, 423, 526]}, "what_zero_point_energy_would_add_to_the_barrier_eV": 0.05, "rates": {"about": "Passages a second of an atom at the upper landing, by harmonic transition-state theory with no tunnelling: the prefactor times exp(−barrier/kT). The prefactor has only the guest's own vibrations and zero-point energy, with the sheet held still and soft or imaginary modes taken as at least 50 cm⁻¹, so it's rough, by a factor of ten or more. It leaves out getting away on the far side, and the atom's leaving, pairing or etching the sheet by easier ways.", "at_25_C": {"log10_of_the_prefactor_per_s": 10.1, "log10_of_the_rate_per_s": {"r²SCAN+rVV10": -29.3, "HSE06+D3(BJ)": -30.0, "rev-vdW-DF2": -22.7, "RPBE+D3(0)": -25.2}, "spread_in_decades": 7.3}, "at_400_C": {"log10_of_the_prefactor_per_s": 10.2, "log10_of_the_rate_per_s": {"r²SCAN+rVV10": -7.2, "HSE06+D3(BJ)": -7.5, "rev-vdW-DF2": -4.3, "RPBE+D3(0)": -5.4}, "spread_in_decades": 3.2}}, "landing_from_above": {"height_A": 3.06, "nearest_neighbours_A": {"O": [3.4, 3.41, 3.52], "B": [3.83]}, "moment_in_the_guest's_paw_sphere_muB": 1.23, "guest_bader_charge_e": 0.01, "largest_move_of_a_sheet_atom_A": 0.06, "cell_moment_muB": {"r²SCAN+rVV10": 3.0, "HSE06+D3(BJ)": 3.0, "rev-vdW-DF2": 3.0, "RPBE+D3(0)": 3.0}, "gap_between_the_cells_levels_at_Γ_eV": {"r²SCAN+rVV10": 3.0, "HSE06+D3(BJ)": 3.79}}, "top_of_the_path": {"height_A": -0.23, "nearest_neighbours_A": {"O": [1.69], "B": [1.83, 2.02]}, "moment_in_the_guest's_paw_sphere_muB": 0.34, "guest_bader_charge_e": 0.63, "largest_move_of_a_sheet_atom_A": 1.79, "sheet_bonds_opened": ["B–O from 1.37 to 2.65 Å"], "cell_moment_muB": {"r²SCAN+rVV10": 1.0, "HSE06+D3(BJ)": 1.0, "rev-vdW-DF2": 1.0, "RPBE+D3(0)": 1.0}, "gap_between_the_cells_levels_at_Γ_eV": {"r²SCAN+rVV10": 1.67, "HSE06+D3(BJ)": 2.33}, "energy_of_deforming_the_sheet_alone_eV": 6.24}, "path": {"about": "From above to below, in r²SCAN+rVV10 on the quicker settings. Energies count from the landing from above, and the images' include the smearing's entropy. Images are only roughly relaxed, on springs, and can lie a few per cent over a saddle. Of two humps in a hop that mirror each other only one was climbed.", "steps": [{"minimum_eV": 0.0, "height_A": 3.06, "nearest_neighbours_A": {"O": [3.4, 3.41, 3.52], "B": [3.83]}}, {"hop": "not climbed, as it looked far lower than the highest"}, {"minimum_eV": 0.18, "height_A": 1.95, "nearest_neighbours_A": {"N": [1.92], "B": [2.06]}}, {"hop": "it gave no reliable top, but its images lie well under the highest hop's", "highest_image_eV": 0.73}, {"minimum_eV": 0.44, "height_A": 1.87, "nearest_neighbours_A": {"O": [1.81], "B": [2.03]}}, {"hop": "not climbed, as it looked far lower than the highest"}, {"minimum_eV": 0.33, "height_A": 1.55, "nearest_neighbours_A": {"O": [1.64], "B": [1.91]}}, {"hop": "climbed", "top_eV": 2.26, "images_height_A": [1.55, 1.25, 0.87, -0.23, -0.28, -0.85, -1.21, -1.5, -1.69, -1.87], "images_eV": [0.33, 0.48, 1.05, 2.26, 2.26, 1.99, 1.42, 0.92, 0.61, 0.44], "images_cell_moment_muB": [1.0, 1.0, 1.0, 1.0, 1.0, 1.0, 1.0, 1.0, 1.0, 1.0]}, {"minimum_eV": 0.44, "height_A": -1.87, "nearest_neighbours_A": {"O": [1.81], "B": [2.03]}}, {"hop": "it gave no reliable top, but its images lie well under the highest hop's", "highest_image_eV": 0.73}, {"minimum_eV": 0.18, "height_A": -1.95, "nearest_neighbours_A": {"N": [1.92], "B": [2.06]}}, {"hop": "not climbed, as it looked far lower than the highest"}, {"minimum_eV": 0.0, "height_A": -3.06, "nearest_neighbours_A": {"O": [3.4, 3.41, 3.52], "B": [3.83]}}], "crosses_this_far_from_the_axis_A": 1.0}, "structures": {"about": "Cartesian positions in Å, from r²SCAN+rVV10, of the guest and then of 24 of the sheet's atoms about its way.", "cell": [[14.99, 0.0, 0.0], [-7.495, 12.982, 0.0], [0.0, 0.0, 14.0]], "empty": ["O 1.33 -0.77 0.00", "B -1.22 2.17 0.00", "O 0.00 1.54 0.00", "N -1.25 3.61 0.00", "B 1.27 -2.14 0.00", "N 2.50 -2.89 0.00", "B 2.49 -0.03 0.00", "N 3.75 -0.72 0.00", "B 1.22 2.17 0.00", "N 2.46 1.42 0.00", "N 1.25 3.61 0.00", "B 3.75 -2.17 0.00", "B -5.00 0.00 0.00", "N -3.75 -0.72 0.00", "B -2.50 -4.33 0.00", "B -3.75 -2.17 0.00", "N -2.50 -2.89 0.00", "B -2.49 -0.03 0.00", "O -1.33 -0.77 0.00", "B -3.72 2.15 0.00", "N -2.46 1.42 0.00", "B 0.00 -4.30 0.00", "B -1.27 -2.14 0.00", "N 0.00 -2.84 0.00"], "landing_from_above": ["P -0.02 -0.22 3.03", "O 1.34 -0.77 -0.05", "B -1.22 2.17 -0.01", "O 0.00 1.54 -0.01", "N -1.25 3.61 0.01", "B 1.27 -2.14 -0.03", "N 2.50 -2.89 -0.01", "B 2.49 -0.03 -0.02", "N 3.75 -0.72 0.00", "B 1.22 2.17 -0.01", "N 2.46 1.42 -0.01", "N 1.25 3.61 0.01", "B 3.75 -2.17 0.00", "B -5.00 0.00 0.00", "N -3.75 -0.72 -0.01", "B -2.50 -4.33 -0.01", "B -3.75 -2.17 -0.01", "N -2.50 -2.89 -0.02", "B -2.49 -0.03 -0.03", "O -1.34 -0.77 -0.06", "B -3.72 2.15 0.00", "N -2.46 1.42 -0.01", "B 0.00 -4.30 -0.02", "B -1.27 -2.14 -0.04", "N 0.00 -2.84 -0.03"], "top_of_the_path": ["P -0.85 -0.55 0.27", "O 1.36 -0.84 -0.55", "B -1.27 2.28 0.74", "O -0.01 1.68 0.84", "N -1.27 3.68 0.41", "B 1.32 -2.24 -0.61", "N 2.55 -2.94 -0.56", "B 2.47 -0.05 -0.22", "N 3.74 -0.74 -0.23", "B 1.19 2.19 0.37", "N 2.39 1.38 0.07", "N 1.24 3.62 0.21", "B 3.78 -2.19 -0.37", "B -5.00 0.01 0.32", "N -3.76 -0.70 0.48", "B -2.47 -4.34 -0.20", "B -3.68 -2.13 0.21", "N -2.44 -2.90 -0.03", "B -2.62 0.11 0.96", "O -1.66 -0.55 1.75", "B -3.77 2.23 0.49", "N -2.54 1.58 0.85", "B 0.03 -4.40 -0.57", "B -1.13 -2.31 -0.17", "N 0.06 -2.96 -0.64"]}, "run_times": ["r²SCAN+rVV10 relaxations of the perfect sheet's unit in VASP, at eight lattice constants (2 atoms): 412 s on 8 vCPUs (AMD EPYC).", "r²SCAN+rVV10 relaxation in VASP, with any trials of other spin states, 8 runs (71 to 72 atoms): 253 to 5,633 s each on 16 vCPUs (AMD EPYC, Intel Xeon).", "a search for resting places and paths, by the learned potential PET-MAD-S 1.6 (72 atoms): 1,981 s on 8 vCPUs (AMD EPYC).", "r²SCAN+rVV10 relaxation of one image across its path, in VASP, 22 runs (72 atoms): 1,006 to 3,922 s each on 16 vCPUs (AMD EPYC, Intel Xeon).", "r²SCAN+rVV10 search for the lowest crossing of two spin states, in VASP, 3 runs (72 atoms): 6,300 to 12,868 s each on 16 vCPUs (AMD EPYC, Intel Xeon).", "r²SCAN+rVV10 search for a saddle in VASP, with the guest's vibrations and any trials of other spin states there, 4 runs (72 atoms): 2,544 to 9,733 s each on 16 vCPUs (AMD EPYC, Intel Xeon).", "r²SCAN+rVV10 search for a saddle in VASP, which didn't settle (72 atoms): 4,710 s on 16 vCPUs (Intel Xeon).", "single points in VASP, with any trials of other spin states, by r²SCAN+rVV10, rev-vdW-DF2, RPBE+D3(0), 3 runs (71 to 72 atoms): 409 to 1,389 s each on 16 vCPUs (AMD EPYC, Intel Xeon).", "single points in VASP, with any trials of other spin states, by r²SCAN+rVV10, HSE06+D3(BJ), 3 runs (71 to 72 atoms): 275 to 1,111 s each on 32 vCPUs (Intel Xeon).", "single points in VASP, with any trials of other spin states, by r²SCAN+rVV10 (71 atoms): 241 s on 16 vCPUs (AMD EPYC).", "the guest's vibrations by finite differences, in r²SCAN+rVV10, in VASP (72 atoms): 1,068 s on 16 vCPUs (AMD EPYC).", "single points in VASP, with any trials of other spin states, by r²SCAN+rVV10, rev-vdW-DF2, RPBE+D3(0) (1 atoms): 434 s on 8 vCPUs (AMD EPYC).", "single points in VASP, with any trials of other spin states, by r²SCAN+rVV10, HSE06+D3(BJ) (1 atoms): 282 s on 8 vCPUs (AMD EPYC).", "single points in VASP, with any trials of other spin states, by r²SCAN+rVV10 (1 atoms): 112 s on 8 vCPUs (AMD EPYC)."]}